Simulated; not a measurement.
{"formula": "FrIBr2", "space_group": "R-3m", "property": "spin–orbit splittings at the band edges", "method": {"name": "r²SCAN with spin–orbit coupling", "program": "dft", "known_error": "In our tests on 11 semiconductors with no atom heavier than tellurium, r²SCAN's split-off energies were typically 5% under the measured ones (in Carrier and Wei, arXiv:cond-mat/0403409), while its gaps are usually too narrow, and its spin splittings have had only one test against measurement (Sakano et al., arXiv:1205.3005)."}, "notes": ["The bands, and so the gap, were made self-consistent with spin–orbit coupling, with no atom moved.", "The crystal has an inversion, which with time reversal keeps every level twofold, so no band's spins are split.", "Coordinates of k are in the reciprocal axes of the conventional cell.", "The remaining notes are on the crystal's structure and ground state.", "Nearly all the compounds of Fr from which the hull is built are copies of like elements' compounds, so a missing competing phase is likelier than usual.", "The gap of a halide in r²SCAN+rVV10 is typically 25 to 35% too narrow, by our tests.", "With spin–orbit coupling a gap in r²SCAN+rVV10 is usually too narrow, so it needn't be nearer the real one than the gap without."], "structure": {"cell": {"a": 6.524, "c": 12.875}, "sites": [["Fr", "3a", 0, 0, 0], ["I", "3b", 0, 0, 0.5], ["Br", "6c", 0, 0, 0.2893]], "relaxed_in": "r²SCAN+rVV10", "starting_structure": "a guess, made by putting other elements into another crystal's structure, with its cell estimated from like compounds, by learned potentials and a fit to DFT's volumes"}, "values": {"r²SCAN_gap_without_the_coupling_eV": 2.09, "r²SCAN_gap_with_the_coupling_eV": 1.95, "valence_top_at": "zone-boundary point k = (0, 0, 1.5)", "conduction_bottom_at": "near k = (0, 0, 0.62)", "valence_spin_splitting_meV": 0, "valence_spin_splitting_coefficient_α_eV_Å": 0, "conduction_spin_splitting_meV": 0, "conduction_spin_splitting_coefficient_α_eV_Å": 0}, "ground_state": {"method": "r²SCAN+rVV10", "program": "dft", "energy_above_hull_meV_per_atom": 0, "magnetic_order": "none"}, "notes_on_the_results": {"notes": ["Without the coupling, neither edge is a threefold level that lies clear of the other bands, so no split-off energy is given."]}, "run_times": {"this_property": ["r²SCAN single point, 2 runs (4 atoms): 5 s (4×4×4 k-mesh) and 8 s (7×7×7 k-mesh) on 4 vCPUs (AMD EPYC).", "r²SCAN single point with band energies, 3 runs (4 atoms, 4×4×4 k-mesh): from 4 s (bands at 12 k-points) to 8 s (bands at 52 k-points) on 4 vCPUs (AMD EPYC), summing to 18 s.", "r²SCAN+SOC single point with band energies (4 atoms, 4×4×4 k-mesh, with a search for the band edges over many further k-points): 27 s on 16 vCPUs (AMD EPYC).", "Together these used 9.3 vCPU-minutes."]}}